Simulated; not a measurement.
{"formula": "Cs2Pd3S4", "space_group": "P6_3/mmc", "property": "effective masses", "method": {"name": "r²SCAN+rVV10 without spin–orbit coupling or phonons, as the bare bands' conductivity masses, averaged over each edge's carriers at 300 K", "program": "The DFT code and BoltzTraP2 26.3.1", "known_error": "We have no test on bands as narrow as its holes', whose masses depend strongly on the functional, and whose real carriers often hop as small polarons, while in our tests the electrons' masses of 12 semiconductors were 8% off HSE06's."}, "notes": ["A carrier's mass is the harmonic mean over directions.", "The distance to the next band is the least at one k-point, among the states within 0.1 eV of the edge.", "Spin–orbit coupling splits a degenerate valence top, and can make the holes' density-of-states mass lighter.", "Coordinates of k are in the reciprocal axes of the conventional cell.", "The remaining notes are on the crystal's structure and ground state.", "The gap in r²SCAN+rVV10 is typically 20 to 30% too narrow, by our tests."], "caution": "Some of these results are doubtful; see the notes after them.", "values": {"electron_mass_mₑ": 1.2, "electron_masses_by_direction_mₑ": {"in the ab plane": 1.0, "along c": 1.6}, "electron_density_of_states_mass_mₑ": 5.4, "effective_density_of_conduction_states_at_300_K_per_cm3": 3.1e+20, "conduction_bottom_at": "near k = (0.24, 0.14, 0)", "distance_to_the_next_conduction_band_eV": 0.03, "hole_mass_mₑ": 11, "hole_masses_by_direction_mₑ": {"in the ab plane": 7.8, "along c": 41}, "hole_density_of_states_mass_mₑ": 15, "effective_density_of_valence_states_at_300_K_per_cm3": 1.5e+21, "valence_top_at": "Γ", "distance_to_the_next_valence_band_eV": 0.0}, "structure": {"cell": {"a": 6.195, "c": 14.728}, "sites": [["Cs", "4f", "1/3", "2/3", 0.0947], ["Pd", "6h", 0.8337, 0.6674, 0.25], ["S", "4e", 0, 0, 0.1462], ["S", "4f", "1/3", "2/3", 0.6459]], "relaxed_in": "r²SCAN+rVV10", "starting_structure": "a guess, made by putting other elements into another crystal's structure, and relaxing or resizing it with learned potentials"}, "ground_state": {"method": "r²SCAN+rVV10", "program": "dft", "energy_above_hull_meV_per_atom": 10, "magnetic_order": "none"}, "notes_on_the_results": {"notes": ["Two bands meet at the valence top, to within 5 meV.", "HSE06 puts the valence top at K, so the holes' masses may differ from these.", "The remaining notes are on the crystal's structure and ground state.", "The crystal lies 10 meV per atom above another structure of this formula, one from the Materials Project in space group Fmmm."]}, "run_times": {"this_property": ["r²SCAN+rVV10 single point with band energies, 6 runs (18 atoms, 32 k-points): from 11 s (bands at 16 k-points) to 57 s (bands at 251 k-points) on 16 vCPUs, summing to 3.0 min.", "r²SCAN+rVV10 single point with band energies (18 atoms, 32 k-points, bands at 1 k-point): 13 s on 4 vCPUs (Intel Xeon).", "BoltzTraP2, band interpolation and Boltzmann transport (18 atoms, 12 bands, 463 irreducible k-points): 14 s on 4 vCPUs (Intel Xeon).", "Together these used 50 vCPU-minutes."]}}